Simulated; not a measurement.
{"formula": "ScTi2Ir2", "space_group": "Cmcm", "property": "relaxed structure and formation energy", "method": {"name": "r²SCAN", "program": "dft", "known_error": "On alloys and other crystals with few anions or none in our tests, it missed measured formation enthalpies by 0.05 eV per atom and volumes by 1.5% on average. Its competing phases and elements may have used any of our builds. Put on one zero, their energies agreed within 0.13 meV per atom in nine of ten, but about one magnetic run in fifty ended in another state."}, "notes": ["A learned potential took the relaxation's first steps, and DFT finished it. No distortion of lower symmetry was looked for, except any that an order of spins or orbitals brings, so the crystal may be unstable against one.", "The values with spin–orbit coupling rest on a further run, with no atom moved and the spins started along c. All the others leave it out.", "The hull is built from a list of measured and predicted phases of these elements, in the same method. Most of those were relaxed by a learned potential and then loosely by DFT, which in a few left the potential's cell as it was.", "In our tests the cohesive energies of 22 transition metals missed by 0.4 eV per atom on average, and a compound carries its elements' errors in proportion.", "The states at the Fermi level are averaged over about 0.1 eV.", "A label such as Ti1 counts that element's sites, in the structure's order.", "The formation energy is relative to hcp Sc (ferromagnetic in r²SCAN, unlike the real metal; the moments lower that metal by about 40 meV per Sc atom), ω-Ti (lower in r²SCAN than its usual form) and fcc Ir.", "Our list of phases has no other structure of this formula, so none was compared.", "r²SCAN can give a metal moments that are too large, or that the real one lacks, and can choose the wrong order."], "caution": "Some of these results are doubtful; see the notes after them.", "structure": {"cell": {"a": 3.223, "b": 22.485, "c": 4.418}, "sites": [["Sc", "4c", 0, 0.1461, 0.25], ["Ti", "4c", 0, 0.7581, 0.25], ["Ti", "4c", 0, 0.9518, 0.25], ["Ir", "4c", 0, 0.3557, 0.25], ["Ir", "4c", 0, 0.5445, 0.25]], "relaxed_in": "r²SCAN", "before_relaxation": {"source": "a calculated one from the Alexandria database", "space_group": "Cmcm", "cell": {"a": 3.257, "b": 22.433, "c": 4.433}, "sites": [["Sc", "4c", 0, 0.1463, 0.25], ["Ti", "4c", 0, 0.758, 0.25], ["Ti", "4c", 0, 0.9515, 0.25], ["Ir", "4c", 0, 0.3548, 0.25], ["Ir", "4c", 0, 0.5448, 0.25]]}}, "values": {"formation_energy_eV_per_atom": -0.823, "energy_above_hull_meV_per_atom": 95, "cohesive_energy_eV_per_atom": 6.35, "band_gap_eV": 0.0, "states_at_fermi_level_per_eV_per_atom": 0.55, "unenhanced_sommerfeld_coefficient_mJ_per_K2_per_mol_of_atoms": 1.3, "density_g_per_cm3": 10.89, "volume_Å3_per_atom": 16.01, "magnetic_order": "ferromagnetic", "kind_of_order_is_decided_in_this_method": false, "net_moment_μB_per_formula_unit": 0.43, "formation_energy_with_spin_orbit_eV_per_atom": -0.815, "band_gap_with_spin_orbit_eV": 0.0, "states_at_fermi_level_with_spin_orbit_per_eV_per_atom": 0.55, "dimensions_of_bonding": 3, "is_polar": false, "nearest_neighbours_Å": {"Ti–Ir": 2.63, "Sc–Ir": 2.73}, "neighbours": {"Sc": "6 Ir (4 at 2.73 and 2 at 2.80 Å), 6 Ti (2 at 2.99, 2 at 3.09 and 2 at 3.12 Å) and 2 Sc at 3.22 Å", "Ti1": "2 Ir at 2.72 Å, 6 Ti (4 at 2.76 and 2 at 3.22 Å) and 4 Sc (2 at 2.99 and 2 at 3.09 Å)", "Ti2": "8 Ir (2 at 2.63, 2 at 2.70 and 4 at 2.74 Å), 4 Ti (2 at 3.10 and 2 at 3.22 Å) and 2 Sc at 3.12 Å", "Ir1": "4 Ti (2 at 2.70 and 2 at 2.72 Å), 4 Sc at 2.73 Å and 4 Ir (2 at 3.15 and 2 at 3.22 Å)", "Ir2": "6 Ti (2 at 2.63 and 4 at 2.74 Å), 2 Sc at 2.80 Å and 6 Ir (2 at 2.98, 2 at 3.15 and 2 at 3.22 Å)"}, "lowest_mixture_of_other_formulas": [{"formula": "Ti2Ir", "space_group": "I4/mmm", "share_of_atoms": 0.6, "formation_energy_eV_per_atom": -0.781, "structure_is_by_analogy": true}, {"formula": "ScIr", "space_group": "Pm-3m", "share_of_atoms": 0.4, "formation_energy_eV_per_atom": -1.122, "structure_is_from": "the Materials Project"}], "energy_above_that_mixture_meV_per_atom": 95}, "notes_on_the_results": {"notes": ["The magnetic order is undecided, since the lowest states are too close to rank with confidence."]}, "run_times": {"relaxation_and_ground_state": ["The learned potential PET-MAD, first guess at the structure, which DFT may not use (10 atoms): 20 s on 4 vCPUs (AMD EPYC).", "r²SCAN single point, 2 runs (10 atoms): 15 s (405 k-points, light settings) and 25 s (80 k-points, spin-polarised) on 4 vCPUs (Intel Xeon).", "r²SCAN single point, 13 runs (spin-polarised): from 16 s (10 atoms, 384 k-points, light settings) to 5.1 min (40 atoms, 200 k-points) on 16 vCPUs (Intel Xeon), summing to 13 min.", "r²SCAN relaxation, 2 runs (spin-polarised): 52 s (10 atoms, 336 k-points, 8 steps) and 4.7 min (40 atoms, 72 k-points, 5 steps) on 16 vCPUs (Intel Xeon).", "r²SCAN single point, 2 runs (spin-polarised, light settings): 63 s (20 atoms, 192 k-points) and 2.4 min (10 atoms, 405 k-points) on 16 vCPUs (Intel Xeon).", "r²SCAN single point with band energies (10 atoms, 800 k-points, bands at 239 k-points, spin-polarised): 49 s on 16 vCPUs (Intel Xeon).", "r²SCAN single point with density of states (10 atoms, 189 k-points, 1,512-point k-mesh for the density of states, spin-polarised): 23 s on 16 vCPUs (Intel Xeon).", "r²SCAN+SOC single point with density of states (10 atoms, 189 k-points, 1,512-point k-mesh for the density of states): 92 s on 16 vCPUs (Intel Xeon).", "Together these used 6.7 vCPU-hours."]}}